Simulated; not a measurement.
{"formula": "ZnP2O6", "space_group": "C2/c", "property": "point defect", "of": {"defect": "C on O's site", "site": ["O", "8f", 0.1495, 0.2571, 0.191]}, "method": {"name": "HSE06 supercell at one k-point, with the atoms held where r²SCAN left them after a search in PBEsol, and corrected for its size", "program": "VASP 6.6.1, with our DFT code for the band gap and the permittivities, and pydefect 0.10.1 for the correction"}, "notes": ["The remaining notes are on the crystal's structure and ground state.", "The gap in r²SCAN is typically 20 to 30% too narrow, by our tests."], "caution": "Some of these results are doubtful; see the notes after them.", "values": {"host_band_gap_eV": 7.08, "stable_charges": null, "transition_levels": [{"charges": "+4/+2", "above_valence_band_eV": 1.49, "below_conduction_band_eV": 5.59}, {"charges": "+2/+1", "above_valence_band_eV": 2.03, "below_conduction_band_eV": 5.05}, {"charges": "+1/-1", "above_valence_band_eV": null, "below_conduction_band_eV": null}, {"charges": "-1/-2", "above_valence_band_eV": 3.89, "below_conduction_band_eV": 3.19}]}, "structure": {"cell": {"a": 9.752, "b": 8.874, "c": 4.982, "beta": 108.44}, "sites": [["Zn", "4e", 0, 0.117, 0.25], ["P", "8f", 0.2132, 0.4101, 0.241], ["O", "8f", 0.125, 0.0734, 0.6578], ["O", "8f", 0.148, 0.494, 0.4584], ["O", "8f", 0.1495, 0.2571, 0.191]], "relaxed_in": "r²SCAN", "starting_structure": "a measured one from the Crystallography Open Database"}, "ground_state": {"method": "r²SCAN", "program": "our DFT code", "energy_above_hull_meV_per_atom": 0, "magnetic_order": "none"}, "notes_on_the_results": {"notes": ["Charges from +4 to −2 were calculated, in a supercell of 72 atoms whose images lie 9.8 Å apart. There, at one mean-value k-point, away from Γ, VASP relaxed 25 defect structures with PBEsol, and then, with r²SCAN, the best at each charge that the defect held. A relaxation stops, often at its first step in the second functional, once it is predicted to gain under 4 meV more in the first or 8 meV in the second, and that gain is counted. One that runs out of steps may have up to 50 meV left. The size correction (after Kumagai and Oba) uses a static permittivity of 5.6 to 7.5 by axis. Of three sites it is on the one that is lowest at a charge of −2, by 1.27 and 2.38 eV in PBEsol. Its other charges were started only there, and on another site its levels may differ.", "VASP then ran HSE06 on seven of the defect's structures and on the perfect cell, with the atoms held. Those are the states that were stable in r²SCAN or might become so, and the hybrid hasn't tested any other charge. The valence-band top is the perfect cell's highest level, moved by r²SCAN's step from its k-point to the true top, and the gap of 7.1 eV is HSE06's by our DFT code.", "The study in r²SCAN has these doubts. The closed shell at a charge of 0 came out unstable beside a stable open one, from whose structure it wasn't started. So a lower form or spin of it may have been missed, and its energy and levels aren't settled. The hybrid ran only on its structures, so a level beside a charge of 0 isn't settled here either.", "As the Fermi level rises through the gap, the defect's charge seems to go from +4 to +2, then +1, then −1, then −2. (+4/+2) lies 1.49 eV above the valence-band top and 5.59 eV below the conduction-band bottom. It takes more than one electron at once (negative U), and there the charge +3 lies 0.65 eV higher. (+2/+1) lies 2.03 eV above the valence-band top and 5.05 eV below the conduction-band bottom. (+1/−1) isn't settled, and came out 3.15 eV above the valence-band top and 3.93 eV below the conduction-band bottom. It takes more than one electron at once (negative U), and there the charge 0 lies 0.67 eV higher. (−1/−2) lies 3.89 eV above the valence-band top and 3.19 eV below the conduction-band bottom.", "Counting from the valence-band top, the study from r²SCAN's energies, in the same gap, has (+4/+2) at 1.36 eV; (+2/+1) at 1.97 eV; (+1/−1) at 3.03 eV; (−1/−2) at 3.97 eV. Not all of that study's levels are settled.", "At a charge of −2, it has 2 P at 1.63 to 1.69 Å and 1 Zn at 1.97 Å, where O had 1 P at 1.48 Å and 1 Zn at 2.01 Å, and lies 0.3 Å off the site, and one P atom has moved 1.2 Å towards the defect's site. At a charge of −1, with one unpaired electron and 73% of the atoms' spin on one C, it has 2 P at 1.71 to 1.78 Å and 1 Zn at 2.03 Å, where O had 1 P at 1.48 Å and 1 Zn at 2.01 Å, and lies 0.3 Å off the site, and one P atom has moved 1.1 Å towards the defect's site. At a charge of +1, with one unpaired electron and 76% of the atoms' spin on one C, it has 1 O at 1.47 Å and 1 P at 1.74 Å, where O had 1 P at 1.48 Å, and lies 0.7 Å off the site, and one O atom has moved 0.9 Å towards the defect's site. At a charge of +2, it has 1 O at 1.14 Å, where O had 1 P at 1.48 Å (of which 1 P is now 2.43 Å away), and lies 1.4 Å off the site, and 2 P atoms have moved 1.0 to 1.1 Å off their sites. At a charge of +4, it has 2 O at 1.20 to 1.39 Å, where O had 1 P at 1.48 Å (of which 1 P is now 1.81 Å away), and lies 1.0 Å off the site, and one O atom has moved 3.3 Å towards the defect's site.", "At a charge of +4, HSE06 leaves a force of 1.4 eV/Å, net of any in the perfect cell, on an atom, so that state might gain up to some tenths of an eV by relaxing.", "No charge more positive than +4 was calculated, though it may reach one, so a level may be missing. Only the nearest neighbours are listed, so longer bonds may be left out.", "HSE06 often makes so wide a gap too narrow, by a few tenths of an eV or, in the widest, by over 2 eV, so levels may lie further from one edge or both than is given, and one just inside the true gap may be missed."], "on_the_method": {"known_error": "Only two deep acceptors' levels were checked, which were 0.06 and 0.13 eV deeper than measured."}}, "run_times": {"this_property": ["Our DFT code, r²SCAN single point (18 atoms, 48 k-points): 9 s on 4 vCPUs (AMD EPYC).", "Our DFT code, HSE06 single point with band energies (18 atoms, 30 k-points, bands at 3 k-points): 57 s on 16 vCPUs (AMD EPYC).", "Our DFT code, r²SCAN single point with band energies (18 atoms, 90 k-points, bands at 4 k-points): 16 s on 4 vCPUs (AMD EPYC).", "Our DFT code, r²SCAN DFPT Γ-point phonons, permittivity and Born charges with their ground state (18 atoms, 48 k-points, further k-points of its own for the field's response): 29 s on 16 vCPUs (AMD EPYC).", "pydefect, finite-size charge corrections, 33 runs: 2 to 3 s each on 4 vCPUs (AMD EPYC), summing to 74 s.", "Its runs, timed or not, include those on the perfect crystal, and the semilocal search for the defect's structures."]}}